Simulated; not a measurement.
{"title": "A matched pair for the selective deposition of Ru: Ru(dmbd)(CO)₃, with no inhibitor, on TaN(100) and on SiOCH", "precursor": "Ru(dmbd)(CO)₃ [tricarbonyl(2,3-dimethylbutadiene)ruthenium]", "co-reactant": "H₂ [hydrogen]", "series": ["Selective deposition: Ru(dmbd)(CO)₃ [tricarbonyl(2,3-dimethylbutadiene)ruthenium], with no inhibitor, on two surfaces. The first is each member in turn, and the second is methylated amorphous SiO₂ (a model of SiOCH), with 2.8 Si–CH₃ and 1.4 OH per nm²"], "method": "Plane-wave PAW DFT, on periodic slabs. Learned potentials quenched any glass and proposed the poses and paths, and r²SCAN+rVV10 refined the lowest, so it gives the structures, bond lengths and charges. The other functionals' energies are single points on those structures, with hybrids only where the slab has a gap. A lower pose or path may exist, and only a few sorts of first reaction were searched.", "known_errors": "Such calculations failed our test of whether they predict a measured selectivity. A kinetic rule, which we fixed beforehand, turned their energies into a call of growth on one surface, on the other, or with no selectivity. It was right for 22 of 50 published cases (44%), where always saying “no selectivity” is right for 25. Of the 25 selective cases it got 6 and had 3 backwards, and it called 9 of the other 25 selective. Where all the functionals agreed it was right for 19 of 38. On 24 further cases it got 11, as does that same guess. This tests the slabs, the energies and that rule together, and says nothing of any one energy's accuracy. The simpler comparisons of rates that are given here weren't tested themselves, and neither they nor the methods' agreement should be read as a forecast of whether or where a film grows. Each surface is one small, ideal patch, which is taken to stay as it is. A rate is that of the most reactive site that was found, however scarce, so a face with few such sites can seem as reactive as one with many. Steps, grain boundaries, dirt, later reactions, the precursor's decomposition in the gas and the growth of nuclei are left out, so a ratio of first steps' rates isn't a film's selectivity. This method's transition states missed our check against measurements: r²SCAN+rVV10 put 18 of 19, mostly of small molecules on silicon and metals, lower against the gas than experiments do, and was off by 0.38 eV on average (76% of their mean size, or 3.7 decades in a rate at 250 °C), and rev-vdW-DF2 by 0.30 eV (59%). A second check judged r²SCAN+rVV10's mean errors by pass marks that we fixed beforehand. Its measurements are mostly of small molecules, and its desorptions mostly of weakly bound ones, near 200 K. The 55 free-energy barriers to desorption from metals were 22% off, mostly too high, which passes, but is no better than guessing one value for all (rev-vdW-DF2 was 30% off, mostly too low, and misses). Without Au and Ag r²SCAN+rVV10's error is 32%, which would miss. The 31 on bare oxides and graphite were 18% off, which passes (rev-vdW-DF2 was 29% off, and misses). The 20 prefactors of desorption were 1.5 decades off, mostly too high, which only just passes, but is no better than guessing one value for all. The 16 free-energy barriers to a first reaction on metals were 26% off, mostly too low, which misses (rev-vdW-DF2 was 26% off, mostly too low, and misses). The 14 free-energy barriers to a layer's decomposition on metals were 51% off, mostly too high, which misses, and is no better than guessing one value for all (rev-vdW-DF2 was 50% off, and misses). The worst was four times too high, in a perfect layer that left its fragments no free site, and 3 more layers gave no value. The 10 chances that a precursor reacts at a collision were 4.2 decades off, too high in 8, which misses, and is no better than guessing one value for all (rev-vdW-DF2 was 4.0 decades off, too high in 8, and misses). About half of those references are our estimates from the dose that saturates a face, whereas the calculation is for its best site. The 12 chances that H₂ or CH₄ reacts at a collision with a metal were 1.6 decades off, too high in 12, which passes (rev-vdW-DF2 was 1.0 decades off, too high in 10, and passes). The 43 full layers' densities were 27% off, which misses. On metals the outcome was right for 42 of 43 molecules that react on heating, and 18 of 27 that leave whole, which misses. Another 5 of its slowest cases hadn't ended. No rate was checked for a precursor of Mo, Ru or Hf, on a native oxide, or for any precursor on a layer. The TaN(100) slab isn't in its lowest form. The values here count from the slab as it was prepared, unless they say otherwise. We didn't test whether a state has taken a lower form. Our TaN(100) has only three planes, which may be too few. The SiOCH slab may not be in its lowest form. ", "definitions": "Energies are electronic ones, in eV, with no zero-point term. A binding energy, a top and a reaction energy count from the surface and the molecule apart, and are negative where they lie lower. A reaction's top is its highest saddle, or what stands in for one, and its products may lie higher still. Its barrier is that top above the whole molecule's bound state, as it's given. No barrier was searched between that state and the gas or a path's start, so the desorption barrier is taken as the binding's size. A reaction's values are those of the site where its path was followed, and its product may lie lower at another. A table of the fastest reaction's rates takes each method's own fastest at each temperature. A star marks what is bound to the surface, and ·H a molecule or ligand that has taken up a hydrogen.", "rates": {"about": "Rates are by transition-state theory, from each named method's energies on r²SCAN+rVV10's structures, with a value for each temperature. The spread is the range of the methods' logarithms. rev-vdW-DF2 and optB88-vdW are close kin, so their agreement shows little. Gases are ideal, with their translation, rigid rotation, symmetry number and spin. Calculated vibrations are r²SCAN+rVV10's harmonic ones, of the whole molecule and of the surface's light atoms that it engages. A small imaginary one counts as real, and any under 50 cm⁻¹ is raised to that. Estimated vibrations come from a rule of ours, which turns a gas's rigid motions into soft vibrations and is fitted to calculated ones, so their prefactors are only typical ones. On 919 calculated states, most of them outside that fit, it misses the free energy's thermal part by 12% on average (about 13-fold in a rate at 280 °C), and by far more with bulky ligands, so it's shifted to match a like calculated state where there is one. Where H₂ meets a precursor's fragment, the estimate for a top or an added product is instead the median of the like calculated ones, which misses those by 7% on average. Every site is taken to cover 0.2 nm², to match the calculated one, to ignore its neighbours and to trap each molecule that strikes it while it's empty. Desorption follows from that by detailed balance. “At once” marks a constant over kT/h, about 10¹³ s⁻¹, where this theory fails and no spread is given. A reaction's rate is how fast an unreacted site is converted for good, if that were its only reaction. A product can fall back until its by-product leaves, or until a further step uses it up, which is assumed to take a second. Only the time that a site spends unreacted is counted, so a rate can exceed that step's. An H atom that splits off an arriving molecule on a metal is assumed not to return. The rate includes the wait for a molecule, so it can't exceed the collisions, and methods that all reach that limit may still differ on the barrier. Tunnelling, other conformers and a weakly bound molecule's free gliding are left out, so the spread isn't the whole error. These are single steps on an ideal face, and not rates of growth.", "celsius": [150, 250, 350], "pressures_Pa": {"precursor": 10, "co-reactant": 100}}, "surfaces": {"TaN(100)": {"is": "bare cubic TaN(100), distorted", "note": "Real cubic TaN has vacancies. This perfect, thin slab distorts, which lifts one top N in four and lowers the energy by about 0.17 eV for each top Ta. That pattern is this cell's, not a measured one, and an adsorbate can change it.", "work_function_eV": {"r²SCAN+rVV10": 3.34}}, "SiOCH": {"is": "methylated amorphous SiO₂ (a model of SiOCH), with 2.8 Si–CH₃ and 1.4 OH per nm²", "note": "This is one patch of 1.5 nm² of one glass, whose sites differ from each other and from other patches'. It has strained small rings, and hollows about 5 Å deep. Its methyls are all on top, where a real low-k film also has them inside, and often pores.", "slab's_band_edges_from_the_vacuum_eV": {"r²SCAN+rVV10": {"highest_filled": -7.73, "lowest_empty": -1.43}, "HSE06-D3(BJ)": {"highest_filled": -8.57, "lowest_empty": -1.24}}}}, "precursor_on_the_clean_surfaces": {"TaN(100)": {"cell": "1.54 nm², 96 atoms before the gas, 3×3 k-points and 540 eV", "doubts": ["Some of these results are doubtful; see the notes after them."], "whole_molecule": {"held_by": "5 bonds between its C and the face's Ta and 2 bonds between its O and the face's Ta", "shortest_distances_Å": {"its C to the face's Ta": 2.2, "its O to the face's Ta": 2.14}, "its_most_stretched_bond": "Ru–C, by 47%", "bader_charge_of_the_bound_molecule_e": -1.98, "binding_energy_eV": {"r²SCAN+rVV10": -3.55, "rev-vdW-DF2": -2.61, "optB88-vdW": -3.02, "spread": "0.94 eV (26%)"}, "vibrations": "calculated", "desorption": {"log10_prefactor_per_second_at_250_C": 20.9, "log10_rate_constant_per_second": {"r²SCAN+rVV10": [-21.4, -13.3, -7.8], "rev-vdW-DF2": [-10.3, -4.3, -0.3], "optB88-vdW": [-15.1, -8.2, -3.5], "spread": [11.1, 9.0, 7.5]}}}, "fastest_reaction_by_r²SCAN+rVV10_at_250_C": {"equation": "Ru(dmbd)(CO)₃ → C₉H₉O₃Ru* + H*, by C–H scission, on the face's metal atoms", "doubts": ["Some of these results are doubtful; see the notes after them."], "sort": "scission of one of its C–H bonds on the face's metal atoms", "lengths_at_its_top_Å": {"C–H, parting": 1.61}, "bader_charge_of_the_gas's_atoms_at_its_end_e": -2.26, "barrier_eV": {"r²SCAN+rVV10": 1.33, "rev-vdW-DF2": 0.91, "optB88-vdW": 1.12, "spread": "0.42 eV (32%)"}, "top_eV": {"r²SCAN+rVV10": -2.21, "rev-vdW-DF2": -1.71, "optB88-vdW": -1.89, "spread": "0.50 eV (23%)"}, "reaction_energy_eV": {"r²SCAN+rVV10": -3.21, "rev-vdW-DF2": -2.67, "optB88-vdW": -2.85, "spread": "0.54 eV (17%)"}, "vibrations": "calculated and estimated", "log10_prefactor_per_second_at_250_C": 13.6, "notes_on_the_results": {"doubts": ["By r²SCAN+rVV10 at 250 °C its H could return within a second, so its rate holds only if that H is carried off."]}}, "log10_rate_of_the_fastest_reaction_per_site_per_second": {"r²SCAN+rVV10": [-0.9, 1.8, 3.6], "rev-vdW-DF2": [3.9, 4.1, 4.1], "optB88-vdW": [1.6, 3.7, 4.1], "spread": [4.8, 2.3, 0.5]}, "other_reactions": [{"equation": "Ru(dmbd)(CO)₃ → Ru(dmbd)(CO)₂* + CO*", "doubts": ["Some of these results are doubtful; see the notes after them."], "r²SCAN+rVV10": {"top_eV": -2.49, "reaction_energy_eV": -2.95}, "notes_on_the_results": {"doubts": ["At 250 °C its product mostly falls back.", "Another proposed path, which might be lower, came to nothing in DFT.", "Its top has no imaginary vibration among the atoms that were moved, so it's very flat, or needs more of the face to move.", "Its reaction energy is that of a lower form of the product, to which no way was calculated."]}}, {"equation": "Ru(dmbd)(CO)₃ → RuC₉H₁₀O₃*, with new covalent bonds", "r²SCAN+rVV10": {"reaction_energy_eV": -2.93}, "notes_on_the_results": {"doubts": ["At 250 °C its product mostly falls back."]}}, {"equation": "Ru(dmbd)(CO)₃ → C₉H₉O₃Ru* + H*, by C–H scission, with the H going to the face's N", "r²SCAN+rVV10": {"top_eV": -1.61, "reaction_energy_eV": -2.49}, "notes_on_the_results": {"doubts": ["At 250 °C its product mostly falls back."]}}], "notes_on_the_results": {"doubts": ["The face has rearranged under the bound molecule, in that 1 of its Ta–N bonds parted. The binding includes that, and no barrier to it was searched for.", "The bound molecule has a bond far longer than in the gas (Ru–C, by 47%), so it's only loosely called whole. Its binding, and the barriers that count from it, are those of a molecule that has already opened or partly come apart.", "The single point of the bound molecule, whose energy is the one used, lies 0.07 eV below the run that made its structure, so the two are probably in different electronic states."]}}, "SiOCH": {"cell": "1.45 nm², 109 atoms before the gas, 1×1 k-points and 540 eV", "whole_molecule": {"held_by": "1 hydrogen bond between its O and the face's H", "shortest_distances_Å": {"its O to the face's H": 2.14}, "bader_charge_of_the_bound_molecule_e": 0.0, "binding_energy_eV": {"r²SCAN+rVV10": -0.69, "rev-vdW-DF2": -0.59, "optB88-vdW": -0.89, "HSE06-D3(BJ)": -0.77, "ωB97M-V": -0.72, "spread": "0.30 eV (43%)"}, "vibrations": "calculated", "desorption": {"log10_rate_constant_per_second": {"r²SCAN+rVV10": [11.8, "at once", "at once"], "rev-vdW-DF2": [12.9, "at once", "at once"], "optB88-vdW": [9.3, 11.1, 12.3], "HSE06-D3(BJ)": [10.8, 12.3, "at once"], "ωB97M-V": [11.3, 12.7, "at once"], "spread": [3.6, null, null]}}}, "fastest_reaction_by_r²SCAN+rVV10_at_250_C": {"equation": "O–H* + Ru(dmbd)(CO)₃ → O–Ru(CO)₃(dmbd·H)*", "doubts": ["Some of these results are doubtful; see the notes after them."], "sort": "addition of the face's O–H to its dmbd ligand and its Ru", "lengths_at_its_top_Å": {"O–H, parting": 1.56, "H–C, forming": 1.22, "Ru–O, forming": 2.97}, "bader_charge_of_the_gas's_atoms_at_its_end_e": 0.7, "barrier_eV": {"r²SCAN+rVV10": 1.22, "rev-vdW-DF2": 1.19, "optB88-vdW": 1.19, "HSE06-D3(BJ)": 1.28, "ωB97M-V": 1.23, "spread": "0.09 eV (7%)"}, "top_eV": {"r²SCAN+rVV10": 0.53, "rev-vdW-DF2": 0.6, "optB88-vdW": 0.3, "HSE06-D3(BJ)": 0.51, "ωB97M-V": 0.5, "spread": "0.30 eV (57%)"}, "reaction_energy_eV": {"r²SCAN+rVV10": -0.7, "rev-vdW-DF2": -0.55, "optB88-vdW": -0.91, "HSE06-D3(BJ)": -0.66, "ωB97M-V": -0.73, "spread": "0.36 eV (51%)"}, "vibrations": "calculated", "log10_prefactor_per_second_at_250_C": 12.1, "notes_on_the_results": {"doubts": ["By r²SCAN+rVV10 at 250 °C its product mostly falls back, so its rate rests on the assumed further step, and would be higher if that is quicker.", "A path with a saddle 0.34 eV lower was passed over, for its poorer product or its other stages."]}}, "log10_rate_of_the_fastest_reaction_per_site_per_second": {"r²SCAN+rVV10": [-9.1, -9.5, -9.6], "rev-vdW-DF2": [-10.1, -10.9, -9.9], "optB88-vdW": [-6.3, -7.4, -7.6], "HSE06-D3(BJ)": [-9.0, -9.9, -9.7], "ωB97M-V": [-8.7, -9.1, -9.5], "spread": [3.8, 3.5, 2.3]}, "other_reactions": [{"equation": "Ru(dmbd)(CO)₃ → Ru(dmbd)(CO)₂* + CO", "r²SCAN+rVV10": {"top_eV": 0.94, "reaction_energy_with_the_by_product_in_the_gas_eV": 1.06}}]}}, "co_reactant_on_the_clean_surface": {"TaN(100)": {"cell": "1.54 nm², 96 atoms before the gas, 3×3 k-points and 510 eV", "doubts": ["Some of these results are doubtful; see the notes after them."], "whole_molecule": {"held_by": "no bond or hydrogen bond, going by distances", "shortest_distances_Å": {"its H to the face's Ta": 2.24}, "bader_charge_of_the_bound_molecule_e": 0.0, "binding_energy_eV": {"r²SCAN+rVV10": -0.19, "rev-vdW-DF2": -0.08, "optB88-vdW": -0.08, "spread": "0.11 eV (58%)"}, "vibrations": "calculated", "desorption": {"log10_rate_constant_per_second": {"r²SCAN+rVV10": ["at once", "at once", "at once"], "rev-vdW-DF2": ["at once", "at once", "at once"], "optB88-vdW": ["at once", "at once", "at once"]}}}, "fastest_reaction_by_r²SCAN+rVV10_at_250_C": {"equation": "H₂ → H* + H*, on the face's metal atoms", "doubts": ["Some of these results are doubtful; see the notes after them."], "sort": "scission of its H–H bond on the face's metal atoms", "lengths_at_its_top_Å": {"H–H, parting": 1.07}, "bader_charge_of_the_gas's_atoms_at_its_end_e": -0.92, "barrier_eV": {"r²SCAN+rVV10": 0.33, "rev-vdW-DF2": 0.38, "optB88-vdW": 0.4, "spread": "0.07 eV (21%)"}, "top_eV": {"r²SCAN+rVV10": 0.13, "rev-vdW-DF2": 0.3, "optB88-vdW": 0.32, "spread": "0.19 eV (146%)"}, "reaction_energy_eV": {"r²SCAN+rVV10": -1.17, "rev-vdW-DF2": -0.83, "optB88-vdW": -0.94, "spread": "0.34 eV (29%)"}, "vibrations": "calculated", "log10_prefactor_per_second_at_250_C": 12.2, "notes_on_the_results": {"doubts": ["By r²SCAN+rVV10 at 250 °C its H could return within a second, so its rate holds only if that H is carried off."]}}, "log10_rate_of_the_fastest_reaction_per_site_per_second": {"r²SCAN+rVV10": [2.4, 2.7, 2.9], "rev-vdW-DF2": [0.4, 1.1, 1.5], "optB88-vdW": [0.2, 0.9, 1.4], "spread": [2.2, 1.8, 1.5]}, "other_reactions": [{"equation": "H₂ → H* + H*, with one H going to the face's N", "r²SCAN+rVV10": {"top_eV": 0.4, "reaction_energy_eV": -0.54}, "notes_on_the_results": {"doubts": ["At 250 °C its product mostly falls back."]}}], "notes_on_the_results": {"doubts": ["The single point of the bound molecule has a force of 0.13 eV/Å, where the run that made its structure had 0.02. That run had no spin, and the single point has moments."]}}}, "co_reactant_on_what_the_precursor_leaves_at_250_C": {"SiOCH": {"the_fragment": "It's the product of O–H* + Ru(dmbd)(CO)₃ → O–Ru(CO)₃(dmbd·H)*. The fragment is taken as given. By r²SCAN+rVV10 at 250 °C and 10 Pa it forms at 10^-7.8 s⁻¹ for each site, and falls back at 10^1.6 s⁻¹. ·H₂ marks a ligand that has taken up two hydrogens. An atom that is called the face's may be the fragment's.", "cell": "1.45 nm², 132 atoms before the gas, 1×1 k-points and 540 eV", "whole_molecule": {"held_by": "no bond or hydrogen bond, going by distances", "shortest_distances_Å": {"its H to the face's O": 2.68}, "bader_charge_of_the_bound_molecule_e": 0.0, "binding_energy_eV": {"r²SCAN+rVV10": -0.07, "rev-vdW-DF2": -0.08, "optB88-vdW": -0.1, "HSE06-D3(BJ)": -0.08, "ωB97M-V": -0.08, "spread": "0.03 eV"}, "vibrations": "calculated", "desorption": {"log10_prefactor_per_second_at_250_C": 12.6, "log10_rate_constant_per_second": {"r²SCAN+rVV10": [12.8, 12.8, 12.7], "rev-vdW-DF2": [12.7, 12.7, 12.7], "optB88-vdW": [12.4, 12.5, 12.5], "HSE06-D3(BJ)": [12.7, 12.7, 12.6], "ωB97M-V": [12.7, 12.7, 12.7], "spread": [0.4, 0.3, 0.2]}}}, "fastest_reaction_by_r²SCAN+rVV10_at_250_C": {"equation": "Ru(CO)₃(dmbd·H)* + H₂ → RuH(CO)₃* + dmbd·H₂", "doubts": ["Some of these results are doubtful; see the notes after them."], "sort": "transfer of its hydrogen to the fragment's dmbd·H", "lengths_at_its_top_Å": {"H–H, parting": 1.06, "H–C, forming": 1.55, "Ru–H, forming": 1.7}, "barrier_eV": {"r²SCAN+rVV10": 1.05, "rev-vdW-DF2": 1.06, "optB88-vdW": 1.09, "HSE06-D3(BJ)": 0.91, "ωB97M-V": 1.07, "spread": "0.18 eV (17%)"}, "top_eV": {"r²SCAN+rVV10": 0.98, "rev-vdW-DF2": 0.98, "optB88-vdW": 0.98, "HSE06-D3(BJ)": 0.82, "ωB97M-V": 0.99, "spread": "0.17 eV (17%)"}, "reaction_energy_with_the_by_product_in_the_gas_eV": {"r²SCAN+rVV10": 0.89, "rev-vdW-DF2": 0.85, "optB88-vdW": 1.04, "HSE06-D3(BJ)": 0.66, "ωB97M-V": 0.86, "spread": "0.38 eV (43%)"}, "the_same_with_the_product_settled_to_a_lower_form_which_the_rates_do_not_use_eV": {"r²SCAN+rVV10": 0.75, "rev-vdW-DF2": 0.75, "optB88-vdW": 0.87, "HSE06-D3(BJ)": 0.5, "ωB97M-V": 0.71, "spread": "0.37 eV (49%)"}, "desorption_barrier_of_the_by_product_eV": {"r²SCAN+rVV10": 0.79, "rev-vdW-DF2": 0.71, "optB88-vdW": 0.96, "HSE06-D3(BJ)": 0.74, "ωB97M-V": 0.87, "spread": "0.25 eV (32%)"}, "vibrations": "calculated", "log10_prefactor_per_second_at_250_C": 11.5, "notes_on_the_results": {"doubts": ["A stretch of its way has no located saddle, and a higher one may lie there."]}}, "log10_rate_of_the_fastest_reaction_per_site_per_second": {"r²SCAN+rVV10": [-7.3, -4.9, -3.1], "rev-vdW-DF2": [-7.3, -4.8, -2.8], "optB88-vdW": [-6.9, -4.2, -2.4], "HSE06-D3(BJ)": [-5.4, -3.5, -2.1], "ωB97M-V": [-5.7, -3.1, -1.3], "spread": [1.9, 1.8, 1.8]}, "other_reactions": [{"equation": "Ru(CO)₃(dmbd·H)* + H₂ → RuH(CO)₃(dmbd·H)* + H*, with that H on an atom that held the fragment", "r²SCAN+rVV10": {"top_eV": 1.14, "reaction_energy_eV": 0.38}, "notes_on_the_results": {"doubts": ["At 250 °C its product mostly falls back."]}}, {"equation": "Ru(CO)₃(dmbd·H)* + H₂ → Ru(CO)₂(dmbd·H)(H₂)* + CO", "doubts": ["Some of these results are doubtful; see the notes after them."], "r²SCAN+rVV10": {"top_eV": 1.34, "reaction_energy_with_the_by_product_in_the_gas_eV": 1.06}, "notes_on_the_results": {"doubts": ["Its saddle is very loose, or another motion's."]}}]}}, "comparison": {"about": "These are calculated steps on ideal slabs, and no forecast of whether or where a film grows, even where the methods agree. A rule that we built on such steps called 22 of 50 published cases of selective deposition rightly (44%), where always saying “no selectivity” gets 25. What follows comes from the same states as the rates above. The precursor's uptake is how often an empty site gains it for at least a second. Where the bound molecule stays that long, every collision is assumed to count, less any that a calculated saddle before that state turns back. Otherwise it's the collisions times the chance of its likeliest reaction that leaves its central atom there. It has a range where a product can fall back or carry that atom off, or where the whole molecule, if it ignored its neighbours, would fill most sites but leaves within a second, as the further step that uses that state up takes a second or no time. Where r²SCAN+rVV10 has a by-product leave within that second, its calculated exit is the further step, and gives no range.", "log10_of_the_precursor's_uptake_on_TaN(100)_over_that_on_SiOCH": {"r²SCAN+rVV10": [13.3, "12.0 to 13.6", "11.1 to 13.7"], "rev-vdW-DF2": [14.3, "12.6 to 15.0", "11.6 to 14.0"], "optB88-vdW": [10.5, "9.7 to 11.5", "9.2 to 11.7"], "spread": [3.8, 3.5, 2.4]}, "at_250_C": "By r²SCAN+rVV10, on TaN(100) the precursor binds by 3.5 eV and stays, and is assumed to be taken up at every collision, which is an upper limit, as any barrier on its way in is left out. On TaN(100) its bound state already has a bond far longer than in the gas, and so is partly reacted. On TaN(100) the face has to rearrange to reach its bound state. On SiOCH the precursor is taken up by reacting (O–H* + Ru(dmbd)(CO)₃ → O–Ru(CO)₃(dmbd·H)*), at about 10^-9 s⁻¹, or at about 10^-8 s⁻¹ if that product, which can fall back, is used up at once. On SiOCH that reaction may have an easier way than the one that is given, so the rate may be too low. Its calculated uptake is at least tenfold faster on TaN(100) by all 3 methods."}}